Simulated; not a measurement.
{"formula": "Tl2SnTe3", "space_group": "Pnma", "property": "Bader charges", "method": {"name": "r²SCAN+rVV10, with Bader's analysis of the density", "program": "our DFT code", "known_error": "In our tests on over 100 crystals, our DFT code's and VASP's mean charges of an element differed by 0.01 e in the median, and by about 0.3 e at most, in perchlorates, where our DFT code's match a calculation with all the electrons."}, "notes": ["Sites are numbered by element in the order of the structure's list, and are given only where an element's atoms differ by 0.05 e or more.", "A Bader charge is not an oxidation state: in a salt it's usually smaller, and in an alloy it also counts how the atoms share the space.", "Our own script averages the atoms' charges, and gives any maximum of the density on a bond between two like atoms of a non-metal or metalloid to those atoms.", "The values leave out spin–orbit coupling.", "The remaining notes are on the crystal's structure and ground state.", "Without spin–orbit coupling, a narrow gap in r²SCAN+rVV10 of a compound of Sb, Te, Hg or Tl can be too wide as well as too narrow.", "With spin–orbit coupling a gap in r²SCAN+rVV10 is usually too narrow, so it needn't be nearer the real one than the gap without."], "caution": "The crystal's structure or ground state is in some doubt; see the notes after the results.", "structure": {"cell": {"a": 8.497, "b": 22.323, "c": 8.564}, "sites": [["Tl", "8d", 0.221, 0.1694, 0.0065], ["Tl", "8d", 0.2409, 0.0135, 0.9819], ["Sn", "8d", 0.2191, 0.1641, 0.5026], ["Te", "4c", 0.046, 0.25, 0.6738], ["Te", "4c", 0.3908, 0.25, 0.3277], ["Te", "8d", 0.0356, 0.0916, 0.3149], ["Te", "8d", 0.0803, 0.5991, 0.1896]], "relaxed_in": "r²SCAN+rVV10", "starting_structure": "a calculated one from the Materials Project"}, "values": {"mean_charges_e": {"Tl": 0.46, "Sn": 0.77, "Te": -0.56}, "charges_of_unlike_sites_e": {"Te1": -0.44, "Te2": -0.5, "Te3": -0.62, "Te4": -0.61}, "mean_basin_volumes_Å3": {"Tl": 30.2, "Sn": 23.7, "Te": 39.6}}, "ground_state": {"method": "r²SCAN+rVV10", "program": "our DFT code", "energy_above_hull_meV_per_atom": 0, "magnetic_order": "none"}, "notes_on_the_results": {"notes": ["The remaining notes are on the crystal's structure and ground state.", "Learned potentials relaxed some other structures of this formula and put them higher, and DFT didn't calculate them, so one may still be lower.", "The ground state's band edges weren't searched for again with spin–orbit coupling, so its gap with that may be too wide."]}, "run_times": {"this_property": ["Our DFT code, r²SCAN+rVV10 single point with Bader charges (48 atoms, 36 k-points): 1.7 min on 16 vCPUs (Intel Xeon)."]}}